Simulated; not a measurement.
{"property": "XPS core-level shifts at a defect", "host": "α-Al₂O₃", "formula": "Al2O3", "space_group": "R-3c", "defect": "Ga on a site of Al next to La on a site of Al", "symbol": "Ga_Al–La_Al(0)", "charge": 0, "series": ["Core-level shifts of Ga in α-Al₂O₃", "Core-level shifts of the host's atoms around a guest on a site of Al next to La on a site of Al in α-Al₂O₃"], "method": "Every value is calculated by DFT, and not measured, in the plane-wave PAW program VASP 6.6.1. The cell has 190 sites, on a lattice from r²SCAN in our DFT code, with one mean-value k-point, a cutoff of 410 eV, a finer grid for the density than usual and the PAW files Al_GW, Ga_d_GW, La and O. The start is the lowest state of this charge in an earlier search of many sites, shapes and spins, in r²SCAN and HSE06. Its relaxation is in the meta-GGA r²SCAN, as a closed shell. That state's bonds, charges and core levels are used to choose at most three atoms, within 5.5 Å of the defect. On that structure, r²SCAN, the screened hybrid HSE06 and the GGA PBEsol give each one's binding energy as the difference of two total energies (ΔSCF), without and with a whole core hole. Its electron leaves the cell, the valence electrons relax, and the atoms and the other core electrons are held. The hole has no spin, and there is no spin–orbit coupling. Such an energy holds a constant of the PAW file, so only its shift is given, from a reference in the same supercell. Our own code aligns each cell with the perfect one by its far atoms' core levels, and takes out the potential of a charged defect's images, as Kumagai and Oba's point charges (Phys. Rev. B 89, 195205) in the crystal's calculated static permittivity. Bader charges are from critic2, with the smooth valence density summed in the whole density's basins, so they can differ from all-electron ones. The warm-ups start from neutral atoms' density, which in a charged cell draws a harmless warning from VASP's mixer (BRMIX).", "definitions": "A positive shift is to a higher binding energy. It's that between two peaks of one sample, with one Fermi level, in the limit of few defects. A defect that moves the Fermi level also moves all the peaks together, which isn't counted. A charged defect's own potential is counted, with no screening by free carriers or by a nearby defect of the other sign. The initial-state part is from the Kohn–Sham core level in the ground state, and the screening part is the rest, which is negative where the electrons screen the hole better than at the reference. The final state is the one that an SCF with a closed shell reached, and there are no satellites, widths or intensities. Few atoms lie beside a dilute defect, so a shift doesn't show that its peak could be seen. A small v is a vacancy.", "lab_check": "This method missed its lab check, whose mark was a mean miss of 25%. On 36 shifts of a host's atom with one or two known bonds changed, r²SCAN's mean miss was 0.63 eV, or 56% of the measured shifts' mean size (59% in HSE06 and 52% in PBEsol). Of the 34 that were measured at 0.3 eV or more, it gave 33 the right sign and 1 almost no shift, but it gave the smaller shift of Si–H in silicon the wrong sign. All are lines of O, C, Si, Ge or As, so no metal's line was checked, and none was measured at a lone defect in a bulk crystal. They are of the same bond at a surface, at an interface or in a film, where its strain, screening and charge differ. Our shift was too large in 13 of the 14 where our defect was charged (mostly O–H), and too small in 15 of the 22 where it was neutral. On 6 shifts between two forms of a guest, mostly in heavily doped or implanted samples, r²SCAN's mean miss was 2.55 eV (89%), with every sign right. Most of that miss is from two shifts in SiO₂ between forms of opposite charge, which it made about 2.5 times too large.", "known_error": "In our tests in r²SCAN, a cell about twice as large moved 35 shifts at 16 charged defects by a mean 0.02 eV (1.5% of their mean size) and at most 0.08, and 12 shifts at 6 neutral ones by a mean 0.04 eV (6%) and at most 0.15, at a deep defect in silicon. A cutoff of 600 eV with harder PAW files for the light elements moved 20 shifts by a mean 0.01 eV (0.7%). Like atoms' core levels in the perfect cells differ by up to 0.04 eV, and mostly by under 0.01, so a shift of under 0.1 eV means little. Searching 61 defects again, with three times the random moves, found a lower state at 7 of their 183 stable charges (4%).", "notes": ["La's own line isn't given, as charge that falls into its 4f shell splits that line."], "lines": [{"line": "Ga 2p", "atom": "Ga1", "which": "the defect's own Ga", "neighbours_in_r²SCAN": "6 O at 1.88 to 2.07 Å", "Bader_charge_in_r²SCAN_e": 1.98, "against": "the line of Ga_Al(0) in the same crystal", "shift_eV": {"r²SCAN": -0.12, "HSE06": -0.12, "PBEsol": -0.12}, "agreement_between_methods": "The three methods agree on the sign. They span 0.00 eV, or 0% of their mean size.", "parts_in_r²SCAN_eV": {"initial_state": -0.11, "screening": -0.01}, "alignment_and_images_included_in_r²SCAN_eV": 0.14, "reference_sites_in_r²SCAN": [{"neighbours": "6 O at 1.90 to 2.05 Å", "Bader_charge_e": 1.98}]}, {"line": "O 1s", "atom": "O3", "which": "the O whose bonds the defect changes most, or one of several such, which is on or near a site of its own, 1.9 Å from the nearest part of the defect", "neighbours_in_r²SCAN": "2 Al at 1.84 to 1.94 Å, 1 Ga at 1.88 Å and 1 La at 2.46 Å", "Bader_charge_in_r²SCAN_e": -1.51, "against": "the line of O in the perfect crystal", "shift_eV": {"r²SCAN": -0.54, "HSE06": -0.5, "PBEsol": -0.51}, "agreement_between_methods": "The three methods agree on the sign. They span 0.04 eV, or 8% of their mean size.", "parts_in_r²SCAN_eV": {"initial_state": -0.19, "screening": -0.35}, "alignment_and_images_included_in_r²SCAN_eV": 0.16, "reference_sites_in_r²SCAN": [{"neighbours": "4 Al at 1.86 to 1.97 Å", "Bader_charge_e": -1.68}]}, {"line": "O 1s", "atom": "O13", "which": "of the O at and around the defect, the one with the largest initial-state shift, which is on or near a site of its own, 2.5 Å from the nearest part of the defect", "neighbours_in_r²SCAN": "3 Al at 1.83 to 1.94 Å and 1 La at 2.49 Å", "Bader_charge_in_r²SCAN_e": -1.63, "against": "the line of O in the perfect crystal", "shift_eV": {"r²SCAN": -0.61, "HSE06": -0.59, "PBEsol": -0.59}, "agreement_between_methods": "The three methods agree on the sign. They span 0.02 eV, or 3% of their mean size.", "parts_in_r²SCAN_eV": {"initial_state": -0.47, "screening": -0.14}, "alignment_and_images_included_in_r²SCAN_eV": 0.16, "reference_sites_in_r²SCAN": [{"neighbours": "4 Al at 1.86 to 1.97 Å", "Bader_charge_e": -1.68}]}], "structure_in_r²SCAN": {"shape": "One Ga lies on a 6-fold site of Al, with 6 O at 1.88 to 2.07 Å. One La lies 0.55 Å from a 6-fold site of Al, with 9 O at 2.14 to 2.85 Å. Those two atoms are 3.83 Å apart.", "largest_force_eV_per_Å": 0.02, "nearest_and_most_shifted_atoms": {"columns": "atom, x, y and z (Å from the defect's middle), Bader charge (e), and initial-state shift (eV; Al 2p, Ga 2p and O 1s) from its own site in the perfect crystal, or for one of the defect's own atoms from its reference", "rows": ["Ga1 -0.002 -1.376 -1.334 +1.98 -0.11", "La2 0.002 1.376 1.334 +2.05 –", "O3 -0.853 0.129 -0.602 -1.51 -0.19", "O4 -0.952 -2.812 -0.521 -1.58 +0.20", "O5 1.742 -1.528 -0.555 -1.57 +0.19", "O6 0.725 -0.083 -2.747 -1.61 -0.13", "O7 0.762 -2.656 -2.742 -1.61 -0.03", "O8 -1.491 -1.409 -2.768 -1.61 -0.11", "O9 0.980 3.257 1.638 -1.58 -0.39", "O10 -2.117 1.271 1.646 -1.59 -0.40", "O11 1.152 -0.413 1.634 -1.59 -0.37", "O12 1.545 1.311 -0.617 -1.63 -0.42", "O13 -0.716 2.744 -0.620 -1.63 -0.47", "Al14 0.003 -1.369 -4.024 +2.52 -0.09", "Al15 0.004 1.388 -1.804 +2.53 -0.23", "Al16 -2.390 -2.758 -1.881 +2.52 -0.01", "O17 1.617 1.464 3.677 -1.67 +0.32", "O18 -0.718 -0.072 3.678 -1.67 +0.32", "O19 3.256 -1.329 1.601 -1.67 -0.32"]}, "references": {"Ga_Al(0)": "One Ga lies on a 6-fold site of Al, with 6 O at 1.90 to 2.05 Å."}, "primitive_cell_Å": ["-4.7596 0.0000 0.0000", "2.3798 -4.1219 0.0000", "-2.3798 1.3740 4.3321"], "supercell_matrix": [[-2, -3, -1], [0, 2, -1], [3, 0, -1]], "nearest_image_Å": 12.7}, "run_times": ["r²SCAN relaxation in VASP, with core levels and a triplet's single point, 2 runs (190 atoms): 518 to 1,111 s each on 16 vCPUs (AMD EPYC, Intel Xeon).", "r²SCAN relaxation of the perfect cell in VASP, with core levels (190 atoms): 185 s on 16 vCPUs (Intel Xeon).", "r²SCAN single point in VASP, and its Bader charges in critic2, 3 runs (190 atoms): 443 to 488 s each on 16 vCPUs (AMD EPYC, Intel Xeon).", "r²SCAN single points without a core hole and with each, in VASP, from a semilocal warm-up, 3 runs (190 atoms): 357 to 880 s each on 16 vCPUs (AMD EPYC, Intel Xeon).", "HSE06 single point without a core hole, in VASP, from a semilocal warm-up, 3 runs (190 atoms): 898 to 1,192 s each on 16 vCPUs (AMD EPYC, Intel Xeon).", "HSE06 single point with a core hole, in VASP, from a semilocal warm-up, 5 runs (190 atoms): 961 to 2,275 s each on 16 vCPUs (AMD EPYC, Intel Xeon).", "PBEsol single points without a core hole and with each, in VASP, from a semilocal warm-up, 3 runs (190 atoms): 316 to 426 s each on 16 vCPUs (AMD EPYC, Intel Xeon).", "PBEsol single point without a core hole, in VASP, from a semilocal warm-up (190 atoms): 137 s on 16 vCPUs (AMD EPYC)."]}